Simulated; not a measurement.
{"formula": "Na3SbO3", "space_group": "I-43m", "property": "point defect", "of": {"defect": "Te on Sb's site"}, "method": {"name": "r²SCAN supercell at one k-point, searched from several starting structures in PBEsol, corrected for its size, and set against HSE06's band edges", "program": "VASP 6.6.1, with our DFT code for the band edges and the permittivity, and pydefect 0.10.1 for the correction"}, "notes": ["The remaining notes are on the crystal's structure and ground state.", "The gap in r²SCAN is typically 20 to 30% too narrow, by our tests."], "structure": {"cell": {"a": 9.465}, "sites": [["Na", "24g", 0.1216, 0.1216, 0.3972], ["Sb", "8c", 0.3547, 0.3547, 0.3547], ["O", "24g", 0.1304, 0.1304, 0.6486]], "relaxed_in": "r²SCAN", "starting_structure": "a calculated one from the Materials Project"}, "values": {"host_band_gap_eV": 4.08, "stable_charges": [1, 0, -1], "transition_levels": [{"charges": "+1/0", "above_valence_band_eV": 2.71, "below_conduction_band_eV": 1.38}, {"charges": "0/-1", "above_valence_band_eV": 3.53, "below_conduction_band_eV": 0.56}], "formation_energy_with_fermi_level_at_valence_band_top_eV": {"+1": -0.15, "0": 2.56, "-1": 6.09, "-2": 10.18, "-3": 14.88}, "formation_energy_with_fermi_level_in_mid_gap_eV": 1.89, "growth_for_these_energies": {"favours_the_defect": "most", "chemical_potentials_from_elements_at_0_K_eV": {"Te": -1.93, "Sb": -1.56}, "in_equilibrium_with": ["solid Na₃SbO₄ from the Materials Project", "solid Na₂Te from the Materials Project", "solid Na₅SbO₅ (structure by analogy)"]}, "unpaired_electrons": {"+1": 0, "0": 1, "-1": 0}, "capture_of_a_carrier": {"charge_before": 0, "captures": "hole", "zero_phonon_line_eV": 2.71, "relaxation_energy_eV": 0.83, "mean_phonon_energy_meV": 55, "huang_rhys_factor": 15.1, "classical_barrier_to_nonradiative_capture_eV": 1.07, "emission_peak_if_radiative_eV": 1.88, "emission_width_at_300_K_eV": 0.57}}, "ground_state": {"method": "r²SCAN", "program": "our DFT code", "energy_above_hull_meV_per_atom": 0, "magnetic_order": "none"}, "notes_on_the_results": {"notes": ["Charges from +1 to −3 were calculated, in a supercell of 56 atoms whose images lie 9.5 Å apart. There, at one mean-value k-point, away from Γ, VASP relaxed 15 defect structures with PBEsol, and then, with r²SCAN, the best at each charge that the defect held. A relaxation stops, often at its first step in the second functional, once it is predicted to gain under 4 meV more in the first or 8 meV in the second, and that gain is counted. One that runs out of steps may have up to 50 meV left. The size correction (after Kumagai and Oba) uses a static permittivity of 6.5.", "Aligned by the mean electrostatic potential, HSE06's valence-band top lies 0.44 eV below r²SCAN's, and its conduction-band bottom 0.24 eV above r²SCAN's, whose gap is 3.40 eV with the supercell's settings. These values leave out spin–orbit coupling, which narrows the ground state's gap by 0.05 eV. Unless it is said below, a deep level stays put while those edges move, so its depth changes by that edge's shift.", "At a charge of +1, it has 3 O at 1.89 Å, where Sb had 3 O at 1.96 Å. At a charge of 0, with one unpaired electron and 53% of the atoms' spin on one Te and one O, it has 3 O at 1.94 to 1.99 Å, where Sb had 3 O at 1.96 Å. At a charge of −1, it has 3 O at 1.99 to 2.18 Å, where Sb had 3 O at 1.96 Å, and lies 0.4 Å off the site.", "At a charge of −3 it or the atoms near it can rearrange, but the best such structure that was found misses being stable by 0.62 eV where it comes nearest: it has 1 O at 2.06 Å, where Sb had 3 O at 1.96 Å (of which 2 O are now 2.99 to 3.04 Å away), and lies 0.7 Å off the site.", "At a charge of 0 the defect can capture a hole from the valence-band top, which frees 2.71 eV. The atoms then move, by 2.6 amu^½ Å in mass-weighted distance, and give 0.83 eV to phonons, so the emission peaks at 1.88 eV. Of that relaxation, 0.30 eV is the correction for the cell's size, mostly for the ions' polarisation beyond it. The motion and its forces are only those within the cell. By the forces that set off that motion, the phonons' mean energy is 55 meV, and so the Huang–Rhys factor is 15. That makes the band 0.50 eV wide at half its height in the cold, and 0.57 eV at 300 K. The two states' parabolas cross 1.1 eV up, which is the classical barrier to capture without light. Any error in HSE06's gap passes into these energies. Stiff modes rule the phonons' mean energy, so the Huang–Rhys factor is a lower bound. The hole is taken from its band's edge, though by this method it first traps itself in this crystal, by 0.45 eV, which would lower the zero-phonon line by as much. In our tests in GaN, this method's emission peaks were 0.15 to 0.9 eV too low.", "O₂ is taken as no richer than at 1000 K and 1 bar, and all else is at 0 K. With the Fermi level less than 0.15 eV above the valence-band top its energy is below zero, so it would form until it had pushed the Fermi level back.", "The size correction reaches 2.8 eV, so the energy at a charge of −3 is less sure. By this method, the last electron at a charge of −1 is bound hardly more deeply, if at all, than one that traps itself in the perfect crystal, which gains perhaps 0.51 eV with its self-interaction avoided. So it may belong or pass to the host, and that charge may not be stable. Only the nearest neighbours are listed, so longer bonds may be left out. HSE06 often makes so wide a gap too narrow, by a few tenths of an eV or, in the widest, by over 2 eV, so levels may lie further from one edge or both than is given, and one just inside the true gap may be missed. The edges' error also passes into the formation energies of charged states, and of those with a shallow or localised carrier."], "on_the_method": {"known_error": "Twenty donors' levels were 0.15 eV from measured ones on average, but the seven deeper than 0.1 eV were 0.4 off and the worst 1.4; formation energies were 0.5 eV off for Schottky and Frenkel pairs, nearly all in halides, and a like calculation of neutral oxygen vacancies was 0.8 eV off."}}, "run_times": {"this_property": ["Our DFT code, HSE06 single point with band energies (28 atoms, 3×3×3 k-mesh, bands at 2 k-points): 69 s on 16 vCPUs (AMD EPYC).", "Our DFT code, r²SCAN single point with band energies (28 atoms, 4×4×4 k-mesh, bands at 4 k-points): 17 s on 4 vCPUs (AMD EPYC).", "Our DFT code, r²SCAN DFPT Γ-point phonons, permittivity and Born charges with their ground state (28 atoms, 3×3×3 k-mesh, further k-points of its own for the field's response): 50 s on 16 vCPUs (AMD EPYC).", "pydefect, finite-size charge corrections, 19 runs: 2 to 3 s each on 4 vCPUs (AMD EPYC), summing to 47 s.", "Its runs, timed or not, include those on the perfect crystal, and any on an element, but not those behind its hull of competing phases."]}}